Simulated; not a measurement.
{"fragment": "MoHCl4", "formula": "MoHCl4", "face": "Mo(110)", "about": "Part of a network of reactions for the thermal atomic layer deposition of Mo on itself. The slab was cut from the crystal at rev-vdW-DF2's lattice (a = 3.149 Å), and is 6.7 Å thick, with its lowest 50% of atoms held. In rev-vdW-DF2's tests of this slab with Cl, CO and an adatom, a finer k-mesh than the energies' moved an energy of adsorption by up to 0.03 eV (1.5%), a wider cell (where the site was the same) by 0.02 eV (0.8%), and more held layers by 0.02 eV (0.9%), where the percentages are of those energies' mean size. ", "method": "Plane-wave PAW DFT. rev-vdW-DF2 made the structures and vibrations, from starts that learned potentials proposed, and r²SCAN+rVV10, optB88-vdW and RPBE are single points on those structures. optB88-vdW is close kin to rev-vdW-DF2, so their agreement shows little, and RPBE has no dispersion, so it binds large fragments too weakly. A star marks what is adsorbed. Each fragment is alone in its cell on a clean face, where a film that grows is crowded and rough. Energies are electronic, with no zero-point energy unless they say so. The slab is Mo64, with its lowest 32 atoms held, in a cell of 1.12 nm² by 25 Å, with a dipole correction. Its k-mesh is 2×2 shifted for structures and 3×3 for energies, which are extrapolated from a Gaussian smearing of 0.2 eV. Each energy had a search for lower electronic states. rev-vdW-DF2's also tested for a magnet, and the other methods have spin only where it found one. Free molecules and solids were relaxed in rev-vdW-DF2 too, in cells and meshes of their own, and each method has one cutoff for them and the slab. Atoms count as bonded within 1.22 times the sum of their covalent radii plus 0.1 Å, and hollows of different stacking aren't told apart. Wavenumbers are with the slab held still, so by the reduced mass the stretch of a bond to one of its atoms is too low, by up to about half where that atom is much the lighter.", "search": "The learned potential PET-MAD relaxed 112 starts, which were made by docking it at random sites. It then tried 96 changes to the lowest. Another learned potential relaxed 144 more starts. DFT relaxed 6 of the proposed structures.", "known_errors": ["Against 9 binding energies of H, O and small molecules on Ru, Rh and Ir, derived from measurements, the mean absolute error was 0.33 eV (29% of the mean size) in rev-vdW-DF2, 0.49 (43%) in r²SCAN+rVV10, 0.33 (29%) in optB88-vdW and 0.29 (25%) in RPBE. In rev-vdW-DF2, all of them were too strong. RPBE's error is mostly that of NH₃ and two alkanes, which it binds too weakly or not at all. In rev-vdW-DF2, 7 differences between them of over 0.2 eV (0.61 on average) were 25% off, and 100% had the right sign. So rev-vdW-DF2 missed our pass mark (0.2 eV and 25%, with differences under 50% off and 85% right in sign). Trends between faces are barely tested. No measured case had a halogen, a precursor or a large ligand, or was on Mo or a compound.", "In all 26 whole reactions that were checked against tabulated enthalpies (of metal halides, carbonyls and RuO₄), all four methods put the way from the gaseous precursor to the film too far uphill, by a mean 1.6 to 1.9 eV a molecule (47% to 57% of the mean size). Their spread doesn't show this error, and how it's shared among the steps is unknown.", "A random 75 early fragments were searched again, about three times as hard and from another seed. In rev-vdW-DF2 that found a state over 0.1 eV lower (3% of a mean formation energy) in 6 of them, by at most 0.8 eV. The larger ones among them had had about 50 to 65 starts on PET-MAD, where later ones have 112."], "first_starts_that_became_something_else_on_PET-MAD": {"MoHCl2* + 2 Cl*": 28, "MoHCl* + 3 Cl*": 27, "MoHCl3* + Cl*": 21, "MoCl2* + 2 Cl* + H*": 15, "others": 6}, "formation_energy_eV": {"reaction": "Mo(solid) + 4 HCl(g) → MoHCl4* + 1.5 H2(g)", "rev-vdW-DF2": -5.8, "r²SCAN+rVV10": -6.39, "optB88-vdW": -5.98, "RPBE": -3.64, "range": "2.75 eV, 50% of their mean size (0.59 eV without RPBE)", "signs": "agree"}, "in_rev-vdW-DF2": {"bonded": "Mo to 4 Mo; Cl to 3 Mo; Cl to 2 Mo (×3)", "bonds_to_the_slab_Å": {"Mo1–Mo(s)": [2.56, 2.68, 2.69, 3.27], "Cl2–Mo(s)": [2.62, 2.62, 2.7], "Cl3–Mo(s)": [2.53, 2.69], "Cl4–Mo(s)": [2.59, 2.68], "Cl5–Mo(s)": [2.57, 2.65]}, "own_bonds_Å": {"Mo1–Cl2": 2.69, "Mo1–Cl3": 2.46, "Mo1–Cl4": 2.54, "Mo1–Cl5": 2.57, "Mo1–H6": 1.75}, "bader_charge_e": -1.77, "bader_charges_e": {"Mo1": 0.88, "Cl2": -0.59, "Cl3": -0.57, "Cl4": -0.56, "Cl5": -0.58, "H6": -0.34}, "work_function_eV": {"clean": 4.84, "with_it": 4.99}, "d_band_centre_of_the_bonded_atoms_when_clean_eV": -0.21, "largest_move_of_a_slab_atom_Å": 0.14, "wavenumbers_cm-1": "58 66 88 100 115 128 142 167 181 197 204 211 221 239 261 491 615 1683", "structure_Å": "Mo1 0.00 0.00 2.01; Cl2 -1.10 2.45 2.06; Cl3 0.80 -2.31 2.20; Cl4 -2.25 -1.15 2.29; Cl5 2.33 1.06 2.26; H6 -0.11 0.22 3.74; Mo(s) -0.79 -1.72 0.12; Mo(s) -1.59 0.88 0.02; Mo(s) 1.98 -1.72 0.05; Mo(s) 1.19 0.97 -0.04; Mo(s) -2.59 3.49 0.06; Mo(s) 0.19 3.50 0.04; Mo(s) -3.48 -1.65 0.06; Mo(s) 3.85 0.85 0.10"}, "doubts": ["Some of these results are doubtful; see the notes after them."], "notes_on_the_results": {"doubts": ["In DFT 5 of its 6 starts didn't stay whole, and the lowest of those became MoHCl2* + 2 Cl*, so this minimum may be a high and short-lived one, whose energy is no guide to how strongly the face binds it."]}, "run_times": ["a search for a fragment's poses with the learned potential PET-MAD (70 atoms): 586 s on 16 vCPUs (Intel Xeon).", "relaxations with a learned potential, and not DFT (70 atoms): 20 s on one shared H100.", "rev-vdW-DF2 relaxation of a slab, 7 runs (64 to 70 atoms): 29 to 525 s each on 16 vCPUs (AMD EPYC, Intel Xeon).", "rev-vdW-DF2 single point on a slab, with a search for lower electronic states, 3 runs (64 to 70 atoms): 20 to 281 s each on 16 vCPUs (AMD EPYC).", "r²SCAN+rVV10 single point on a slab, with a search for lower electronic states, 2 runs (64 to 70 atoms): 166 to 169 s each on 16 vCPUs (AMD EPYC).", "optB88-vdW single point on a slab, with a search for lower electronic states, 2 runs (64 to 70 atoms): 41 to 175 s each on 16 vCPUs (AMD EPYC, Intel Xeon).", "RPBE single point on a slab, with a search for lower electronic states, 2 runs (64 to 70 atoms): 39 to 45 s each on 16 vCPUs (AMD EPYC).", "rev-vdW-DF2 force constants of an adsorbate by finite differences in the DFT code (70 atoms): 507 s on 16 vCPUs (AMD EPYC)."]}